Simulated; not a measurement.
{"formula": "Tl2CuSnBr5", "space_group": "Cmc2_1", "property": "orbital make-up of the electronic states", "method": {"name": "r²SCAN+rVV10, with Löwdin's projections of the states", "program": "our DFT code", "known_error": "In our tests on 61 crystals, our DFT code and VASP agreed within 0.05 eV on a centre and 1 point on a share nine times in ten, but another choice of orbitals often changes a share by 10 to 60% of itself, and typically moves a centre by 0.1 eV, or by 0.3 for an early metal's d and 0.7 for a metal's p."}, "notes": ["Our DFT code projects the states on free atoms' orbitals, made orthogonal by Löwdin's method, and our own script averages over energy, so counts and shares are approximate.", "A shell's centre is the mean energy of the middle 80% of its filled states, over all its element's atoms, and its marks are the means around their 10% and 90% points. Its count includes its share of the bonds, so a formally empty shell has one too.", "Energies are from the valence-band top, and states are counted down to −12 eV, or −17 for Tl 6s, Tl 6p, Sn 5s, Sn 5p and Br 4p. A shell may have gaps between its marks, so its centre is a mean and needn't be a level. Weight in a distant band can pull a mark far out, and the centre too.", "The shares of the highest filled and the lowest empty state are means over any states that are degenerate with them. Those within 0.3 eV can differ, since a flatter band nearby can outweigh that state.", "The rest of the states lies in shells that aren't named, such as most elements' outer s, or in no orbital, as between the atoms. Most metals' empty p shells aren't projected on, so their neighbours' counts and shares take in part of that weight.", "These states are calculated without spin–orbit coupling, which would split Br 4p, Sn 5p and Tl 6p.", "The remaining notes are on the crystal's structure and ground state.", "r²SCAN binds monovalent Cu in halides too weakly against divalent Cu and the metal, by 0.3 to 0.5 eV for each Cu atom in our tests against measurement. So it makes the real CuCl, CuBr and CuI unstable, and halides with less Cu too stable.", "r²SCAN+rVV10 puts Cu's and Ag's filled d levels too high, so such a compound's gap is typically 1 to 2 eV too narrow, and can close."], "caution": "The crystal's structure or ground state is in some doubt; see the notes after the results.", "structure": {"cell": {"a": 4.252, "b": 18.825, "c": 13.513}, "sites": [["Tl", "4a", 0, 0.1048, 0], ["Tl", "4a", 0, 0.1266, 0.3504], ["Cu", "4a", 0, 0.4601, 0.2822], ["Sn", "4a", 0, 0.1837, 0.6492], ["Br", "4a", 0, 0.0097, 0.6981], ["Br", "4a", 0, 0.2861, 0.0031], ["Br", "4a", 0, 0.3263, 0.3075], ["Br", "4a", 0, 0.3287, 0.6753], ["Br", "4a", 0, 0.4853, 0.9462]], "relaxed_in": "r²SCAN+rVV10", "starting_structure": "a calculated one from the Alexandria database"}, "values": {"filled_shells": {"Tl 6s": {"electrons_per_atom": 2.0, "centre_eV": -4.65, "lower_mark_eV": -6.1, "upper_mark_eV": -1.7}, "Tl 6p": {"electrons_per_atom": 0.9, "centre_eV": null, "lower_mark_eV": null, "upper_mark_eV": -2.1}, "Cu 3d": {"electrons_per_atom": 9.9, "centre_eV": -0.74, "lower_mark_eV": -2.7, "upper_mark_eV": -0.2}, "Sn 5s": {"electrons_per_atom": 1.9, "centre_eV": -6.01, "lower_mark_eV": -8.1, "upper_mark_eV": -1.4}, "Sn 5p": {"electrons_per_atom": 1.5, "centre_eV": null, "lower_mark_eV": null, "upper_mark_eV": -2.7}, "Br 4p": {"electrons_per_atom": 5.4, "centre_eV": -3.34, "lower_mark_eV": -5.2, "upper_mark_eV": -1.5}}, "shares_within_0.3_eV_of_the_valence_band_top_percent": {"Cu 3d": 74, "Br 4p": 23, "Tl 6p": 1, "the rest": 2}, "shares_within_0.3_eV_of_the_conduction_band_bottom_percent": {"Sn 5p": 56, "Tl 6p": 21, "Br 4p": 8, "Tl 6s": 1, "Cu 3d": 1, "the rest": 13}, "shares_of_the_highest_filled_state_percent": {"Cu 3d": 67, "Br 4p": 30, "Tl 6p": 1, "the rest": 2}, "shares_of_the_lowest_empty_state_percent": {"Sn 5p": 56, "Tl 6p": 24, "Br 4p": 4, "Tl 6s": 1, "Cu 3d": 1, "the rest": 14}}, "ground_state": {"method": "r²SCAN+rVV10", "program": "our DFT code", "energy_above_hull_meV_per_atom": 29, "magnetic_order": "none"}, "notes_on_the_results": {"notes": ["Part of Tl 6p lies far down, among the s bands, which pull its lower mark down to −15.6 eV, and can pull its centre too, which comes out at −5.69 eV, so neither is given as a value.", "Part of Sn 5p lies far down, among the s bands, which pull its lower mark down to −14.6 eV, and can pull its centre too, which comes out at −5.10 eV, so neither is given as a value.", "The remaining notes are on the crystal's structure and ground state.", "The crystal's relaxation moved far from the starting structure."]}, "run_times": {"this_property": ["Our DFT code, r²SCAN+rVV10 single point with density of states (18 atoms, 108 k-points, 784-point k-mesh for the density of states): 4.2 min on 16 vCPUs (Intel Xeon)."]}}